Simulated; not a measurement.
{"formula": "Gd2Mo3O12", "space_group": "P-42_1m", "property": "electronic permittivity and Born charges", "method": {"name": "HSE06 perturbation theory, with the ions held, on the structure from r²SCAN, in its magnetic order and averaged over that order's domains", "program": "dft", "known_error": "In our tests of HSE06 on 15 magnetic insulators, beside four in which it gave no value or didn't finish, the electronic permittivity was typically 6% from the measured one, and no crystal's mean error was much over 10%, except in two compounds of Eu, whose values were 20 and 51% too high."}, "notes": ["The indices and the reflectance, at normal incidence, hold well below the gap and above the vibrations, and the polarisability is by Clausius and Mossotti's relation. A single permittivity is a mean over directions, and the single index and the reflectance follow from the mean electronic permittivity. The principal indices are listed lowest first, and the birefringence is their spread.", "Tensors have x along a and y in the plane of a and b, and a Born tensor is that of the atom at its site's listed position, with a row for each direction of the field. An element's sites are numbered in the structure's order.", "The structure's stability wasn't tested in HSE06.", "The remaining notes are on the crystal's structure and ground state.", "A real form can lie above another if it is made at high pressure or temperature. DFT can also misrank two forms, as r²SCAN puts rutile above anatase, and hcp Co above bcc.", "In a wide-gap oxide of Ti, V, Nb, Ta, Mo or W, the gap in r²SCAN is typically 0 to 15% below the measured edge of absorption, by our tests.", "r²SCAN can choose the wrong magnetic order, or give one to a crystal that really has none."], "caution": "Some of these results are doubtful; see the notes after them.", "structure": {"cell": {"a": 7.436, "c": 10.67}, "sites": [["Gd", "4e", 0.1874, 0.6874, 0.2616], ["Mo", "2a", 0, 0, 0], ["Mo", "4e", 0.2075, 0.7075, 0.6445], ["O", "4e", 0.1952, 0.6952, 0.4807], ["O", "4e", 0.3725, 0.8725, 0.6899], ["O", "8f", 0.0021, 0.2255, 0.7038], ["O", "8f", 0.0404, 0.8113, 0.0958]], "relaxed_in": "r²SCAN", "starting_structure": "a calculated one from the Materials Project"}, "values": {"electronic_permittivity": 3.13, "refractive_index": 1.77, "principal_refractive_indices": [1.755, 1.755, 1.801], "birefringence": 0.046, "reflectance_below_the_gap": 0.077, "electronic_polarisability_Å3_per_formula_unit": 29.3, "electronic_permittivity_tensor": [[3.08, 0, 0], [0, 3.08, 0], [0, 0, 3.24]], "born_charges_e": [{"site": "Gd", "mean": 4.97, "tensor": [[4.81, -0.3, -0.16], [-0.3, 4.81, -0.16], [0.21, 0.21, 5.3]]}, {"site": "Mo1", "mean": 4.29, "tensor": [[3.74, -0.7, 0], [0.7, 3.74, 0], [0, 0, 5.38]]}, {"site": "Mo2", "mean": 4.05, "tensor": [[4.1, 0.1, -0.12], [0.1, 4.1, -0.12], [0.12, 0.12, 3.95]]}, {"site": "O1", "mean": -1.72, "tensor": [[-0.7, -0.05, 0.08], [-0.05, -0.7, 0.08], [-0.14, -0.14, -3.75]]}, {"site": "O2", "mean": -2.11, "tensor": [[-2.63, -0.93, -0.54], [-0.93, -2.63, -0.54], [-0.5, -0.5, -1.07]]}, {"site": "O3", "mean": -1.75, "tensor": [[-3.33, 0.7, -0.84], [0.47, -0.9, 0.3], [-0.84, 0.35, -1.0]]}, {"site": "O4", "mean": -1.92, "tensor": [[-1.12, 0.84, -0.82], [0.54, -2.1, 1.37], [-0.73, 1.69, -2.56]]}]}, "measured": ["Measured on Gd2(MoO4)3 (orthorhombic, class mm2, Pba2): refractive index 1.848 (single crystal, at 633 nm, in the basal plane, 300 K).", "Measured on Gd2(MoO4)3 (orthorhombic, Pba2): refractive index 1.8142 (single crystal, at 1064.2 nm, least principal value)."], "ground_state": {"method": "r²SCAN", "program": "dft", "energy_above_hull_meV_per_atom": 10, "magnetic_order": "antiferromagnetic", "kind_of_order_is_decided_in_this_method": false}, "notes_on_the_results": {"notes": ["The field's k-mesh was a little too coarse. So HSE06's response is corrected by half of the change that PBEsol+U shows from that mesh to a converged one, since HSE06's electronic permittivity changed by about that share in our tests. Uncorrected, the mean electronic permittivity is 3.11.", "The remaining notes are on the crystal's structure and ground state.", "The crystal lies 10 meV per atom above another structure of this formula, a measured one (COD 4002087) in space group C2/c.", "The magnetic order is undecided, since the lowest states are too close to rank with confidence."]}, "run_times": {"this_property": ["HSE06 single point (34 atoms, 4 k-points, spin-polarised): 5.1 min on 16 vCPUs (Intel Xeon).", "HSE06 DFPT permittivity and Born charges with their ground state (34 atoms, 4 k-points, spin-polarised): 27 min on 32 vCPUs (AMD EPYC).", "PBEsol+U single point, 2 runs (34 atoms, spin-polarised): 31 s (3×3×3 k-mesh) and 85 s (64 k-points) on 16 vCPUs (AMD EPYC).", "PBEsol+U single point with band energies, 2 runs (34 atoms, 64 k-points, spin-polarised): 2.3 min (bands at 40 k-points) and 2.8 min (bands at 53 k-points) on 16 vCPUs (AMD EPYC).", "PBEsol+U DFPT permittivity and Born charges with their ground state, 2 runs (34 atoms, spin-polarised): 2.9 min (4 k-points) and 8.6 min (3×3×3 k-mesh, 4×4×4 k-mesh for the field's response in a reduced basis) on 16 vCPUs (AMD EPYC).", "Together these used 21 vCPU-hours."]}}